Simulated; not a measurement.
{"formula": "Ti3Ni4Zn", "space_group": "R-3m", "property": "surface energy and work function", "of": {"face": "(1 0 -1 1)", "terminations": ["Zn, with Ni at 0.47 Å beneath it as cut", "Ni, with Ti at 0.44 Å, Ni at 0.88 Å, Ti at 1.31 Å, Ni at 1.74 Å and Ti at 2.18 Å beneath it as cut"]}, "method": {"name": "r²SCAN on a slab", "program": "dft", "known_error": "In our r²SCAN tests, work functions were 0.2 eV too low on average and up to 0.7 (37 faces of 16 crystals), and five elements' mean surface energies within 21% of measurement; compounds' are untested."}, "notes": ["The slab has no spin, so any moment that Ni would take up at the face is left out.", "The surface stress is rough: in our test on one face of a metal, it went from 0.8 to 1.9 N/m with the mesh and the thickness.", "The cut breaks 27.5 Ti–Ni (2.49 to 2.66 Å), 13.8 Ni–Ni (2.79 to 2.99 Å), 13.8 Ni–Zn (2.59 to 2.72 Å), 10.3 Ti–Zn (2.89 Å) and 6.9 Ti–Ti (3.03 Å) bonds per nm², for the two new faces together.", "The slab's two sides differ, so its energy and stress are their means, and any pair of numbers is in the order of the terminations.", "The slab is bare and stoichiometric. A learned potential (PET-OMat) chose its cut and starting positions, from which r²SCAN relaxed it, with its middle held. A reconstruction may have been missed, and no other thickness was tried."], "structure": {"cell": {"a": 4.17, "c": 20.576}, "sites": [["Ti", "3a", 0, 0, 0], ["Ti", "6c", 0, 0, 0.2442], ["Ni", "6c", 0, 0, 0.1205], ["Ni", "6c", 0, 0, 0.3676], ["Zn", "3b", 0, 0, 0.5]], "relaxed_in": "r²SCAN", "starting_structure": "a calculated one from the Alexandria database", "slab": {"atoms": 24, "thickness_A": 10.7, "surface_cell": {"a": 4.17, "b": 7.27, "gamma": 106.7}}}, "values": {"mean_surface_energy_J_per_m2": 2.21, "work_function_eV": [4.12, 4.13], "mean_tensile_surface_stress_averaged_over_directions_N_per_m": 2.0, "outer_atoms_move_out_from_slab_middle_A": [{"Zn": -0.17}, {"Ni": -0.21}]}, "ground_state": {"method": "r²SCAN", "program": "dft", "energy_above_hull_meV_per_atom": 30, "magnetic_order": "none"}, "notes_on_the_results": {"notes": ["Another cut of this face gives 2.16 J/m²."]}, "run_times": {"this_property": ["The learned potential PET-OMat, first guess at the structure, which DFT may not use (8 atoms): 12 s on 4 vCPUs (AMD EPYC).", "The learned potential PET-OMat, screening and relaxations of candidate slabs, 3 runs (at most 112 atoms): from 55 s (1 face) to 4.1 min (14 faces) on 16 vCPUs (AMD EPYC), summing to 6.1 min.", "r²SCAN relaxation in a fixed cell, 2 runs (cell with vacuum, 5 steps): 80 s (16 atoms, 81 k-points) and 2.7 min (32 atoms, 45 k-points) on 4 vCPUs (Intel Xeon).", "r²SCAN relaxation in a fixed cell, 4 runs (cell with vacuum): from 43 s (24 atoms, 45 k-points, 5 steps) to 2.1 min (48 atoms, 25 k-points, 5 steps) on 16 vCPUs, summing to 5.2 min.", "r²SCAN single point, 5 runs: from 42 s (16 atoms, 169 k-points, cell with vacuum) to 4.9 min (16 atoms, 1,040 k-points) on 4 vCPUs, summing to 10 min.", "r²SCAN single point, 7 runs: from 27 s (8 atoms, 2,080 k-points) to 2.8 min (48 atoms, 56 k-points, cell with vacuum) on 16 vCPUs (AMD EPYC), summing to 8.6 min.", "Together these used 6.3 vCPU-hours.", "These runs were for 6 cuts of its faces together."]}}